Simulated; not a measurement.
{"material": "amorphous SiO₂/largely crystalline HfO₂ with an oxide layer of 50% Dy and 50% La", "family": "dipole layers between amorphous silica and largely crystalline hafnia", "design": {"dopant": "La", "codopant": "Dy", "share": 50}, "added_cations_1e14_per_cm2": {"Dy": 3.63, "La": 3.63}, "method": "Learned potentials made this structure. NEP89 quenched the two films, and PET-MAD relaxed them, and then, with every mass set to 25 u, melted the middle of the stack at 5000 K, held it at 3200 K for 4.5 ps, cooled it to 1400 K in 9 ps and then to 100 K, and relaxed it. r²SCAN in our DFT code at 500 eV (PAW, Γ point, dipole correction) then relaxed it for up to 12 steps, towards 0.12 eV/Å. Atoms tagged 0 stayed where the potentials put them, and those tagged 2 moved as one body. The undoped stacks' and crystalline oxides' values were calculated beforehand in our DFT code, with the same PAW files. A threshold shift is the vacuum step of a blank, which is the same stack with a layer of HfO₂, less this stack's. The learned potential is poor for open 4f shells, so it melted Y in place of Dy, and only the DFT relaxation tells the two apart. There Dy is trivalent, with its 4f electrons held in the core, so their levels are left out of the gap.", "check_against_measurements": "This method missed its check: for six elements, differences between mean shifts were 0.32 V off, where 0.25 was allowed and predicting no change gives 0.44. That supports a large change's direction, and not its size. The other quantities are unchecked. Measured with Dy alone, in other stacks: about −0.25 V from a 1 nm cap, of which an unknown share reached the interface (Van Elshocht et al., Journal of Vacuum Science and Technology B 27, 209, 2009).", "limits": "There is no silicon channel, gate metal or fixed charge, and the layer was put at the interface by hand. The potentials have no explicit long-range electrostatics. PET-MAD's energies favour large dipoles more than r²SCAN's do, so it probably exaggerates differences between layers. The slab's free faces can set its gap. The melt's height is fixed by an assumed volume for each oxide, which the added thickness mostly repeats.", "note": "This is one small glass. Its step scatters from glass to glass by 0.6 to 1.2 V, depending on the layer, so only the mean of many is a prediction. A state's shares are as our DFT code divides it among the atoms, and another division would give other shares.", "caution": "Some of these results are doubtful; see the notes after them.", "zero_of_the_shifts": "The blank only adds HfO₂ to HfO₂, which should shift nothing, yet its vacuum step lies 0.26 ± 0.05 V from that of the stack with no layer, for an unknown cause. So the zero of these shifts is unsure by about that much, and those from the blank were mostly more negative than the measured ones.", "threshold_shift_of_all_cells_V": {"mean": -0.479, "standard_error": 0.073, "cells": 128, "mean_from_the_stack_with_no_layer": -0.215}, "r2SCAN": {"vacuum_step_hafnia_less_silica_eV": -1.85, "slab_gap_eV": 4.121, "highest_filled_state_shares": {"Si": 0.0, "O": 0.94, "Hf": 0.02, "La": 0.02, "Dy": 0.02}, "lowest_empty_state_shares": {"Si": 0.0, "O": 0.4, "Hf": 0.6, "La": 0.0, "Dy": 0.0}, "threshold_shift_V": -0.082, "largest_force_left_eV_per_angstrom": 0.105, "dopants": {"Dy": {"effective_coordination_number": 5.73, "oxygen_bond_angstrom": 2.29, "share_of_its_oxygens_on_Si": 0.3, "share_of_its_oxygens_on_Hf": 0.7}, "La": {"effective_coordination_number": 5.37, "oxygen_bond_angstrom": 2.429, "share_of_its_oxygens_on_Si": 0.24, "share_of_its_oxygens_on_Hf": 0.71}}, "Si_O_Si_bridges": 43, "oxygens_on_one_Si": 10, "O_O_bonds": 0}, "structure_from_the_learned_potentials": {"cell_angstrom": [10.5, 10.5, 29.0], "elements": "Si O O O O Si Si O O O Si O Si O O Si Si O Si Si O O O O O O O Si O O Si O O O O O O O Si O Si Si O O Si O Si O O O O Si O O O O Si O O O Si O O Si O O Si O O Si Si Si O Hf Hf O O O O O O O O Hf O Hf O O O O O Hf O Hf O Hf O O O O O Hf Hf O O Hf Hf O O O O O Hf Hf O O O O Hf Hf O O O O Hf Hf O O O O Hf Hf O O Hf Hf O Hf Hf O O O Hf O La Dy O O La O O O La O O Dy O O O La O Dy O Dy", "tags": "00000101101101110010101010110010110000110110010101101101111000011010010022122212111111222121212112212111221211122211112212211211122222211221221111111111111111111111", "positions_angstrom": [[2.89, 8.423, 5.589], [7.888, 6.806, 5.937], [8.286, 2.009, 6.915], [9.665, 8.575, 5.441], [4.387, 8.602, 5.013], [8.903, 2.753, 11.309], [6.776, 9.222, 8.47], [4.248, 3.698, 9.315], [1.117, 3.695, 12.645], [8.072, 8.752, 7.606], [5.587, 0.961, 14.899], [0.082, 5.295, 10.569], [1.938, 3.24, 6.656], [7.209, 0.11, 9.216], [8.394, 6.542, 10.541], [9.129, 5.32, 9.773], [1.843, 8.073, 8.13], [3.144, 2.26, 6.176], [8.841, 7.494, 11.774], [1.388, 6.0, 6.13], [5.845, 2.086, 10.359], [4.971, 0.527, 5.424], [7.063, 0.922, 14.322], [1.742, 9.541, 5.231], [8.436, 3.904, 10.238], [8.966, 5.626, 8.125], [10.3, 8.146, 11.502], [10.474, 3.21, 13.692], [0.643, 9.047, 7.589], [0.4, 2.81, 6.352], [0.664, 1.304, 9.838], [2.182, 4.626, 5.893], [5.088, 7.714, 12.015], [9.073, 3.306, 12.815], [7.006, 9.18, 5.178], [5.868, 2.868, 5.868], [1.496, 6.551, 7.662], [10.315, 5.756, 5.833], [1.182, 8.868, 11.003], [6.237, 8.259, 9.65], [8.16, 8.385, 6.012], [6.745, 0.787, 10.625], [8.026, 1.396, 11.38], [10.125, 0.452, 5.961], [8.85, 5.644, 6.502], [2.207, 1.883, 10.029], [0.329, 9.528, 6.051], [1.908, 8.13, 9.732], [4.987, 1.571, 7.927], [10.35, 2.276, 10.803], [5.424, 6.87, 14.807], [9.874, 1.693, 6.933], [0.713, 10.327, 10.468], [5.835, 10.216, 11.411], [2.157, 7.042, 5.153], [7.653, 8.573, 11.898], [6.133, 8.613, 11.258], [2.486, 4.568, 10.724], [1.625, 6.226, 12.711], [5.635, 9.435, 7.343], [4.702, 1.822, 6.335], [6.578, 3.609, 8.229], [3.113, 8.473, 7.206], [1.271, 5.002, 11.689], [5.382, 10.233, 16.034], [1.97, 3.516, 8.241], [2.714, 3.405, 9.645], [10.328, 1.296, 8.418], [8.047, 4.34, 6.038], [5.45, 2.733, 8.962], [7.188, 3.207, 6.76], [5.518, 9.542, 5.73], [3.463, 2.142, 22.159], [10.462, 0.671, 23.552], [2.229, 5.39, 17.135], [6.958, 2.141, 22.164], [5.207, 4.628, 23.929], [5.213, 7.07, 23.98], [5.16, 9.008, 20.373], [5.214, 9.878, 23.925], [1.233, 6.946, 16.506], [1.814, 5.793, 19.518], [8.642, 8.561, 20.352], [3.391, 9.834, 19.91], [9.965, 8.845, 18.012], [0.152, 4.778, 19.784], [10.459, 4.669, 21.972], [10.457, 7.392, 22.167], [10.468, 9.92, 21.968], [3.823, 9.46, 17.976], [1.715, 9.875, 23.923], [7.435, 6.654, 14.852], [3.46, 4.67, 21.973], [3.864, 5.113, 19.77], [10.46, 2.144, 22.166], [7.009, 4.943, 19.848], [1.665, 8.866, 20.262], [3.46, 7.39, 22.169], [8.708, 4.629, 23.927], [6.919, 8.694, 18.219], [6.965, 7.388, 22.16], [1.904, 2.289, 18.51], [8.452, 7.481, 17.658], [0.873, 0.597, 18.794], [1.714, 1.817, 23.975], [3.463, 0.671, 23.55], [4.534, 0.934, 17.467], [8.706, 7.073, 23.987], [0.57, 3.952, 17.902], [6.268, 0.911, 18.78], [8.696, 3.447, 20.231], [3.466, 9.915, 21.968], [6.961, 5.922, 23.556], [8.709, 3.259, 22.454], [5.308, 3.699, 20.326], [3.111, 5.006, 15.472], [7.852, 8.48, 15.736], [8.832, 1.943, 17.067], [6.959, 0.673, 23.554], [8.71, 8.508, 22.452], [3.526, 1.227, 19.354], [1.708, 4.625, 23.928], [8.714, 9.882, 23.92], [1.474, 3.237, 20.311], [7.913, 2.098, 18.763], [1.71, 8.506, 22.451], [3.884, 6.311, 17.807], [8.678, 0.561, 19.83], [5.396, 2.174, 16.07], [5.208, 1.822, 23.982], [5.21, 3.261, 22.454], [5.213, 8.507, 22.453], [1.704, 7.067, 23.981], [6.961, 9.918, 21.971], [10.456, 5.921, 23.557], [7.004, 9.749, 19.853], [3.09, 8.752, 14.989], [1.711, 3.259, 22.452], [3.458, 5.92, 23.559], [6.769, 6.414, 17.012], [8.708, 1.821, 23.981], [6.962, 4.666, 21.972], [10.284, 9.767, 19.799], [3.392, 3.8, 18.213], [8.889, 0.119, 15.285], [8.947, 4.178, 16.44], [4.325, 1.003, 13.919], [2.664, 1.311, 16.825], [5.272, 4.559, 16.259], [8.864, 6.793, 13.266], [5.523, 6.202, 19.844], [9.205, 6.367, 16.08], [2.244, 0.241, 13.785], [7.056, 3.858, 18.131], [2.216, 8.989, 12.23], [0.276, 6.857, 14.526], [8.911, 5.872, 19.047], [0.312, 9.209, 14.902], [0.21, 1.692, 14.221], [1.604, 9.172, 16.838], [10.417, 4.345, 14.851], [3.606, 7.316, 13.455], [7.319, 4.656, 15.079], [5.235, 8.07, 16.779]]}, "structure_after_r2SCAN": {"cell_angstrom": [10.5, 10.5, 29.0], "elements": "Si O O O O Si Si O O O Si O Si O O Si Si O Si Si O O O O O O O Si O O Si O O O O O O O Si O Si Si O O Si O Si O O O O Si O O O O Si O O O Si O O Si O O Si O O Si Si Si O Hf Hf O O O O O O O O Hf O Hf O O O O O Hf O Hf O Hf O O O O O Hf Hf O O Hf Hf O O O O O Hf Hf O O O O Hf Hf O O O O Hf Hf O O O O Hf Hf O O Hf Hf O Hf Hf O O O Hf O La Dy O O La O O O La O O Dy O O O La O Dy O Dy", "tags": "00000101101101110010101010110010110000110110010101101101111000011010010022122212111111222121212112212111221211122211112212211211122222211221221111111111111111111111", "positions_angstrom": [[2.89, 8.423, 5.589], [7.888, 6.806, 5.937], [8.286, 2.009, 6.915], [9.665, 8.575, 5.441], [4.387, 8.602, 5.013], [8.817, 2.736, 11.277], [6.776, 9.222, 8.47], [4.236, 3.702, 9.341], [1.023, 3.752, 12.606], [8.072, 8.752, 7.606], [5.309, 1.21, 14.59], [-0.018, 5.258, 10.483], [1.938, 3.24, 6.656], [7.21, 0.088, 9.241], [8.236, 6.474, 10.459], [9.031, 5.267, 9.732], [1.843, 8.073, 8.13], [3.144, 2.26, 6.176], [8.676, 7.482, 11.63], [1.388, 6.0, 6.13], [5.844, 2.09, 10.35], [4.971, 0.527, 5.424], [6.808, 1.172, 14.074], [1.742, 9.541, 5.231], [8.355, 3.84, 10.165], [8.966, 5.626, 8.125], [10.088, 8.198, 11.297], [10.337, 3.344, 13.637], [0.643, 9.047, 7.589], [0.4, 2.81, 6.352], [0.63, 1.332, 9.842], [2.182, 4.626, 5.893], [4.831, 7.705, 11.852], [8.952, 3.405, 12.74], [7.006, 9.18, 5.178], [5.868, 2.868, 5.868], [1.496, 6.551, 7.662], [10.315, 5.756, 5.833], [1.044, 8.857, 10.946], [6.172, 8.24, 9.593], [8.16, 8.385, 6.012], [6.694, 0.764, 10.633], [7.982, 1.352, 11.406], [10.125, 0.452, 5.961], [8.85, 5.644, 6.502], [2.164, 1.921, 10.063], [0.329, 9.528, 6.051], [1.862, 8.134, 9.732], [4.987, 1.571, 7.927], [10.283, 2.262, 10.818], [5.194, 7.03, 14.573], [9.874, 1.693, 6.933], [0.69, 10.361, 10.47], [5.715, 10.204, 11.346], [2.157, 7.042, 5.153], [7.43, 8.48, 11.886], [5.936, 8.59, 11.178], [2.421, 4.61, 10.699], [1.392, 6.32, 12.547], [5.635, 9.435, 7.343], [4.702, 1.822, 6.335], [6.578, 3.609, 8.229], [3.113, 8.473, 7.206], [1.158, 5.031, 11.609], [5.078, 10.506, 15.733], [1.97, 3.516, 8.241], [2.696, 3.428, 9.653], [10.328, 1.296, 8.418], [8.047, 4.34, 6.038], [5.439, 2.744, 8.962], [7.188, 3.207, 6.76], [5.518, 9.542, 5.73], [3.093, 2.436, 21.808], [10.092, 0.966, 23.201], [1.926, 5.617, 16.761], [6.588, 2.436, 21.812], [4.838, 4.923, 23.578], [4.844, 7.364, 23.629], [4.778, 9.321, 20.033], [4.844, 10.173, 23.574], [0.833, 7.172, 16.399], [1.493, 6.066, 19.22], [8.278, 8.827, 19.995], [3.001, 10.163, 19.575], [9.572, 9.222, 17.636], [-0.163, 5.066, 19.45], [10.09, 4.964, 21.621], [10.087, 7.687, 21.816], [10.098, 10.215, 21.617], [3.518, 9.749, 17.68], [1.345, 10.17, 23.572], [7.213, 6.888, 14.559], [3.09, 4.964, 21.622], [3.526, 5.385, 19.411], [10.091, 2.438, 21.815], [6.664, 5.244, 19.498], [1.298, 9.129, 19.921], [3.091, 7.685, 21.818], [8.339, 4.923, 23.576], [6.573, 8.981, 17.868], [6.595, 7.683, 21.809], [1.557, 2.558, 18.159], [8.123, 7.762, 17.356], [0.615, 0.836, 18.529], [1.345, 2.112, 23.624], [3.094, 0.966, 23.199], [4.201, 1.22, 17.139], [8.337, 7.368, 23.636], [0.247, 4.218, 17.594], [5.907, 1.185, 18.455], [8.321, 3.727, 19.903], [3.097, 10.21, 21.617], [6.591, 6.217, 23.205], [8.339, 3.553, 22.103], [4.954, 3.978, 19.966], [2.788, 5.53, 15.027], [7.545, 8.724, 15.415], [8.502, 2.213, 16.805], [6.59, 0.968, 23.203], [8.34, 8.803, 22.1], [3.2, 1.544, 19.014], [1.338, 4.92, 23.577], [8.345, 10.176, 23.568], [1.129, 3.5, 19.971], [7.537, 2.377, 18.464], [1.34, 8.801, 22.1], [3.572, 6.526, 17.473], [8.32, 0.835, 19.501], [5.043, 2.446, 15.718], [4.839, 2.116, 23.631], [4.84, 3.556, 22.103], [4.844, 8.801, 22.102], [1.335, 7.362, 23.63], [6.591, 10.213, 21.62], [10.086, 6.216, 23.206], [6.622, 10.021, 19.497], [2.899, 8.822, 14.91], [1.342, 3.554, 22.101], [3.088, 6.215, 23.208], [6.485, 6.663, 16.745], [8.339, 2.116, 23.63], [6.592, 4.961, 21.621], [9.913, 10.05, 19.459], [3.046, 4.047, 17.828], [8.623, 0.336, 15.066], [8.65, 4.464, 16.242], [4.072, 1.205, 13.574], [2.316, 1.546, 16.481], [5.006, 4.852, 15.914], [8.769, 6.782, 13.1], [5.173, 6.489, 19.535], [8.914, 6.633, 15.805], [2.008, 0.404, 13.569], [6.686, 4.129, 17.801], [1.981, 8.956, 12.242], [0.1, 7.113, 14.321], [8.591, 6.128, 18.713], [0.069, 9.375, 14.643], [0.038, 1.816, 14.144], [1.315, 9.395, 16.62], [10.26, 4.488, 14.774], [3.343, 7.336, 13.352], [7.071, 4.897, 14.815], [4.887, 8.339, 16.433]]}, "notes_on_the_results": {"known_limit": "Where our DFT code holds a lanthanide's 4f shell in the core, it uses pslibrary's PAW files with an added f projector. That projector was set by agreement with VASP, so a repeat in VASP isn't wholly independent. "}, "run_times": ["melt and quench of 2 cells with the learned potential PET-MAD, 64 runs (164 atoms): 2,774 to 5,912 s each on 4 vCPUs (AMD EPYC, Intel Xeon).", "r²SCAN relaxation in our DFT code, 128 runs (164 atoms): 111 to 2,070 s each on 16 vCPUs (AMD EPYC, Intel Xeon).", "HSE06 single point in our DFT code, 4 runs (164 atoms): 469 to 1,177 s each on 16 vCPUs (AMD EPYC, Intel Xeon)."]}